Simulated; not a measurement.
{"material": "amorphous SiO₂/largely crystalline HfO₂ with an oxide layer of 50% Bi and 50% Sn, at 3.6×10¹⁴ cations/cm²", "family": "thinner and thicker dipole layers between amorphous silica and largely crystalline hafnia", "design": {"dopant": "Bi", "codopant": "Sn", "share": 50, "cations": 4}, "added_cations_1e14_per_cm2": {"Bi": 1.81, "Sn": 1.81}, "method": "Learned potentials made this structure. NEP89 quenched the two films, and PET-MAD relaxed them, and then, with every mass set to 25 u, melted the middle of the stack at 5000 K, held it at 3200 K for 4.5 ps, cooled it to 1400 K in 9 ps and then to 100 K, and relaxed it. r²SCAN at 500 eV (PAW, Γ point, dipole correction) then relaxed it for up to 12 steps, towards 0.12 eV/Å. Atoms tagged 0 stayed where the potentials put them, and those tagged 2 moved as one body. The undoped stacks' and crystalline oxides' values were calculated beforehand in the DFT code, with the same PAW files. A threshold shift is the vacuum step of a blank, which is the same stack with a layer of HfO₂, less this stack's. The blank's layer has as many cations as this one. What HSE06 adds to the blank is taken from a blank with eight. No cell was tested for whether bonds still join the silica to the hafnia.", "check_against_measurements": "At this dose the method failed its check. With La, Al and Y, mean shifts from the blank were 0.165 V off, where predicting no shift gives 0.166, though the three came out in the measured order. From the stack with no layer, which wasn't the check's zero, they were 0.05 V off. The measured values were interpolated or scaled from other doses, and the other elements and quantities are unchecked at this one. No measured shift was compared for Bi. No measured shift was compared for Sn.", "limits": "There is no silicon channel, gate metal or fixed charge, and the layer was put at the interface by hand. The potentials have no explicit long-range electrostatics. PET-MAD's energies favour large dipoles more than r²SCAN's do, so it probably exaggerates differences between layers. The slab's free faces can set its gap. The melt's height is fixed by an assumed volume for each oxide, which the added thickness mostly repeats.", "note": "This is one small glass. Its step scatters from glass to glass by 0.6 to 1.2 V, depending on the layer, so only the mean of many is a prediction. A state's shares are as the DFT code divides it among the atoms, and another division would give other shares.", "zero_of_the_shifts": "The blank only adds HfO₂ to HfO₂, which should shift nothing, yet its vacuum step lies 0.21 ± 0.05 V from that of the stack with no layer, for an unknown cause. So the zero of these shifts is unsure by about that much, and those from the blank were mostly more negative than the measured ones. This layer's mean shift is negative from the blank and positive from the stack with no layer, so the calculation doesn't show which way it moves a threshold.", "threshold_shift_of_all_cells_V": {"mean": -0.192, "standard_error": 0.061, "cells": 123, "mean_from_the_stack_with_no_layer": 0.01}, "r2SCAN": {"vacuum_step_hafnia_less_silica_eV": -2.179, "slab_gap_eV": 4.124, "highest_filled_state_shares": {"O": 0.82, "Si": 0.02, "Hf": 0.02, "Sn": 0.01, "Bi": 0.14}, "lowest_empty_state_shares": {"O": 0.39, "Si": 0.0, "Hf": 0.59, "Sn": 0.01, "Bi": 0.01}, "threshold_shift_V": 0.224, "largest_force_left_eV_per_angstrom": 0.053, "dopants": {"Bi": {"effective_coordination_number": 3.19, "oxygen_bond_angstrom": 2.152, "share_of_its_oxygens_on_Si": 0.29, "share_of_its_oxygens_on_Hf": 0.57}, "Sn": {"effective_coordination_number": 5.24, "oxygen_bond_angstrom": 2.037, "share_of_its_oxygens_on_Si": 0.27, "share_of_its_oxygens_on_Hf": 0.73}}, "Si_O_Si_bridges": 44, "oxygens_on_one_Si": 8, "O_O_bonds": 0}, "structure_from_the_learned_potentials": {"cell_angstrom": [10.5, 10.5, 28.0], "elements": "O O O O O Si O Si O O O O Si O Si O Si O Si O O O O Si O Si Si Si O Si O O O Si O Si Si O Si Si O O Si O O Si O Si O O O O O O O Si Si O O O O Si O O O O O O Si O O Si O O O O Hf O Hf Hf Hf Hf O O O O O O O Hf O O O O O O Hf O Hf Hf O O O O O O Hf O O O O Hf O Hf O O O Hf O Hf O O O O Hf O O O O O Hf Hf Hf O O Hf Hf O O Hf O Hf Hf Hf O Sn Bi O O O O Sn O O Bi", "tags": "11101000101010011001111111101001000111111101001000110011101000000100001011211122222121222121112122121111212211212121222222112212221211111211211211111111111", "positions_angstrom": [[3.962, 2.046, 9.965], [2.806, 7.616, 9.778], [3.531, 0.822, 12.339], [7.817, 4.798, 7.978], [0.309, 4.452, 12.039], [1.522, 1.25, 6.227], [5.402, 3.393, 7.721], [4.64, 0.647, 6.358], [5.891, 6.591, 13.217], [2.52, 8.545, 5.407], [4.061, 4.958, 9.684], [1.077, 5.396, 6.708], [4.317, 0.571, 9.405], [9.558, 6.74, 7.939], [8.636, 4.002, 6.822], [9.357, 0.918, 8.954], [4.89, 7.327, 12.192], [3.071, 0.876, 6.113], [10.462, 2.067, 8.58], [5.758, 7.797, 10.912], [9.891, 9.815, 11.013], [7.614, 6.836, 9.606], [4.215, 8.729, 12.692], [0.215, 5.616, 10.912], [7.971, 1.312, 11.087], [9.785, 8.472, 11.95], [4.69, 10.196, 12.199], [1.106, 8.886, 6.124], [8.253, 6.634, 14.703], [4.436, 5.568, 5.726], [0.708, 10.421, 5.664], [0.531, 2.589, 10.058], [4.964, 9.688, 5.724], [10.241, 6.297, 6.52], [1.336, 2.779, 5.621], [6.634, 6.691, 14.643], [3.074, 6.102, 10.313], [5.324, 2.729, 12.144], [3.885, 2.267, 11.602], [8.705, 0.16, 10.229], [3.697, 6.314, 11.796], [9.508, 5.074, 9.996], [2.011, 4.146, 6.254], [7.644, 9.483, 9.776], [1.316, 8.785, 7.751], [4.153, 4.334, 8.206], [0.45, 2.103, 12.884], [5.995, 3.208, 6.196], [0.04, 7.7, 5.742], [4.352, 5.691, 7.346], [1.615, 5.45, 10.143], [6.031, 5.63, 15.727], [7.597, 3.036, 6.091], [9.241, 5.176, 5.852], [2.935, 10.22, 9.292], [0.945, 2.976, 11.598], [7.295, 8.091, 10.544], [9.753, 3.099, 7.562], [0.024, 7.145, 11.343], [5.626, 4.54, 5.332], [3.855, 8.33, 7.646], [4.02, 8.399, 6.016], [4.667, 7.1, 5.28], [5.421, 1.825, 5.592], [1.115, 1.322, 7.772], [5.157, 10.357, 10.622], [2.792, 3.655, 7.607], [5.012, 0.698, 7.942], [2.661, 8.774, 8.668], [3.067, 4.83, 5.212], [2.566, 3.19, 11.792], [8.626, 5.834, 8.907], [2.228, 0.468, 19.122], [6.794, 10.177, 17.028], [2.145, 2.085, 22.787], [4.176, 2.711, 17.731], [3.839, 9.485, 18.625], [2.16, 2.329, 15.447], [7.395, 8.483, 22.36], [2.143, 5.896, 21.265], [0.395, 8.484, 22.363], [0.395, 3.232, 22.362], [7.395, 7.01, 20.972], [9.074, 10.219, 19.012], [0.394, 9.734, 20.778], [1.837, 3.27, 18.364], [0.395, 1.761, 20.972], [5.646, 7.338, 22.786], [0.395, 4.484, 20.78], [5.332, 6.9, 17.192], [9.143, 9.777, 22.733], [8.387, 4.99, 16.792], [6.85, 3.004, 17.542], [7.611, 7.529, 17.654], [9.144, 2.085, 22.786], [7.625, 3.447, 13.68], [3.895, 8.482, 22.363], [7.394, 1.76, 20.972], [7.783, 3.337, 15.618], [5.644, 5.896, 21.264], [0.464, 5.658, 16.934], [3.909, 0.286, 17.033], [3.619, 5.649, 17.133], [8.839, 9.151, 15.61], [2.144, 7.336, 22.788], [9.2, 5.818, 19.184], [5.644, 0.647, 21.262], [9.144, 7.336, 22.788], [5.668, 0.37, 19.134], [2.107, 8.418, 18.988], [3.892, 4.482, 20.781], [0.476, 9.724, 18.565], [7.394, 9.733, 20.776], [7.089, 9.977, 15.034], [3.893, 9.732, 20.779], [0.227, 8.131, 17.279], [2.142, 9.778, 22.736], [2.144, 0.647, 21.263], [0.395, 7.01, 20.973], [9.145, 0.648, 21.261], [5.644, 2.087, 22.787], [5.644, 4.528, 22.738], [0.772, 0.383, 17.012], [9.212, 3.215, 18.84], [7.394, 3.232, 22.363], [3.895, 1.76, 20.973], [8.181, 8.096, 11.924], [3.894, 7.009, 20.976], [7.392, 4.483, 20.779], [2.142, 4.527, 22.739], [7.673, 4.473, 18.646], [9.145, 5.897, 21.263], [7.271, 9.273, 18.713], [9.599, 2.627, 15.632], [6.518, 1.562, 15.427], [3.699, 4.379, 18.638], [1.984, 6.989, 17.569], [9.144, 4.526, 22.736], [2.058, 5.694, 19.16], [5.668, 1.401, 17.297], [5.645, 9.778, 22.735], [0.203, 4.435, 18.637], [9.138, 6.957, 16.494], [3.895, 3.232, 22.364], [5.458, 8.238, 18.829], [7.048, 1.824, 12.735], [10.296, 10.462, 14.592], [5.978, 0.045, 13.163], [5.633, 5.411, 18.859], [6.115, 8.123, 15.33], [10.455, 8.743, 13.366], [2.338, 1.617, 17.282], [8.369, 0.521, 13.812], [3.66, 8.091, 17.012], [0.711, 3.498, 14.595]]}, "structure_after_r2SCAN": {"cell_angstrom": [10.5, 10.5, 28.0], "elements": "O O O O O Si O Si O O O O Si O Si O Si O Si O O O O Si O Si Si Si O Si O O O Si O Si Si O Si Si O O Si O O Si O Si O O O O O O O Si Si O O O O Si O O O O O O Si O O Si O O O O Hf O Hf Hf Hf Hf O O O O O O O Hf O O O O O O Hf O Hf Hf O O O O O O Hf O O O O Hf O Hf O O O Hf O Hf O O O O Hf O O O O O Hf Hf Hf O O Hf Hf O O Hf O Hf Hf Hf O Sn Bi O O O O Sn O O Bi", "tags": "11101000101010011001111111101001000111111101001000110011101000000100001011211122222121222121112122121111212211212121222222112212221211111211211211111111111", "positions_angstrom": [[3.9, 2.076, 9.929], [2.795, 7.627, 9.779], [3.426, 0.853, 12.279], [7.817, 4.798, 7.978], [0.302, 4.533, 12.052], [1.522, 1.25, 6.227], [5.402, 3.393, 7.721], [4.64, 0.647, 6.358], [5.744, 6.676, 13.214], [2.52, 8.545, 5.407], [4.021, 4.96, 9.683], [1.077, 5.396, 6.708], [4.285, 0.599, 9.385], [9.558, 6.74, 7.939], [8.636, 4.002, 6.822], [9.354, 0.924, 8.977], [4.789, 7.374, 12.13], [3.071, 0.876, 6.113], [10.462, 2.067, 8.58], [5.696, 7.803, 10.865], [9.805, 9.868, 11.091], [7.593, 6.852, 9.568], [4.1, 8.775, 12.606], [0.185, 5.683, 10.921], [7.895, 1.366, 11.066], [9.693, 8.498, 11.989], [4.598, 10.244, 12.157], [1.106, 8.886, 6.124], [7.998, 6.796, 14.754], [4.436, 5.568, 5.726], [0.708, 10.421, 5.664], [0.489, 2.629, 10.059], [4.964, 9.688, 5.724], [10.241, 6.297, 6.52], [1.336, 2.779, 5.621], [6.386, 6.855, 14.669], [3.027, 6.104, 10.29], [5.223, 2.769, 12.117], [3.793, 2.301, 11.561], [8.65, 0.194, 10.243], [3.613, 6.324, 11.783], [9.471, 5.108, 10.038], [2.011, 4.146, 6.254], [7.603, 9.508, 9.778], [1.316, 8.785, 7.751], [4.153, 4.334, 8.206], [0.296, 2.202, 12.893], [5.995, 3.208, 6.196], [0.04, 7.7, 5.742], [4.352, 5.691, 7.346], [1.554, 5.493, 10.103], [5.74, 5.825, 15.756], [7.597, 3.036, 6.091], [9.241, 5.176, 5.852], [2.92, 10.226, 9.283], [0.868, 3.025, 11.604], [7.245, 8.097, 10.508], [9.753, 3.099, 7.562], [0.002, 7.206, 11.381], [5.626, 4.54, 5.332], [3.855, 8.33, 7.646], [4.02, 8.399, 6.016], [4.667, 7.1, 5.28], [5.421, 1.825, 5.592], [1.115, 1.322, 7.772], [5.128, 10.41, 10.61], [2.792, 3.655, 7.607], [5.012, 0.698, 7.942], [2.661, 8.774, 8.668], [3.067, 4.83, 5.212], [2.485, 3.218, 11.78], [8.626, 5.834, 8.907], [1.869, 0.718, 19.098], [6.402, 10.35, 17.001], [1.779, 2.338, 22.758], [3.845, 2.943, 17.743], [3.501, 9.729, 18.596], [1.876, 2.599, 15.458], [7.028, 8.736, 22.331], [1.777, 6.15, 21.236], [0.028, 8.737, 22.334], [0.028, 3.486, 22.333], [7.028, 7.263, 20.943], [8.716, 10.437, 18.97], [0.027, 9.988, 20.749], [1.484, 3.509, 18.352], [0.029, 2.014, 20.944], [5.279, 7.591, 22.757], [0.029, 4.738, 20.751], [5.009, 7.129, 17.189], [8.776, 10.03, 22.704], [8.101, 5.158, 16.808], [6.515, 3.207, 17.52], [7.244, 7.73, 17.663], [8.777, 2.338, 22.757], [7.465, 3.558, 13.648], [3.529, 8.736, 22.334], [7.027, 2.013, 20.943], [7.498, 3.513, 15.599], [5.277, 6.15, 21.235], [0.145, 5.891, 16.906], [3.552, 0.532, 17.002], [3.286, 5.886, 17.116], [8.569, 9.32, 15.646], [1.778, 7.589, 22.76], [8.849, 6.071, 19.141], [5.277, 0.9, 21.233], [8.778, 7.589, 22.759], [5.32, 0.612, 19.097], [1.776, 8.666, 18.958], [3.526, 4.736, 20.752], [0.124, 9.962, 18.542], [7.027, 9.987, 20.747], [6.84, 10.144, 15.038], [3.526, 9.986, 20.75], [-0.107, 8.357, 17.302], [1.775, 10.031, 22.708], [1.777, 0.901, 21.234], [0.028, 7.264, 20.944], [8.778, 0.901, 21.232], [5.278, 2.34, 22.758], [5.277, 4.782, 22.71], [0.438, 0.613, 16.986], [8.852, 3.449, 18.893], [7.028, 3.485, 22.334], [3.528, 2.014, 20.944], [8.106, 8.083, 11.901], [3.528, 7.262, 20.947], [7.026, 4.737, 20.75], [1.775, 4.78, 22.71], [7.31, 4.681, 18.62], [8.778, 6.15, 21.234], [6.914, 9.491, 18.696], [9.31, 2.823, 15.676], [6.259, 1.744, 15.402], [3.344, 4.618, 18.613], [1.662, 7.234, 17.541], [8.777, 4.779, 22.707], [1.696, 5.938, 19.132], [5.329, 1.618, 17.239], [5.278, 10.031, 22.707], [-0.162, 4.667, 18.609], [8.831, 7.147, 16.555], [3.528, 3.485, 22.335], [5.101, 8.466, 18.84], [6.952, 1.917, 12.69], [10.09, 10.544, 14.596], [5.85, 0.117, 13.147], [5.278, 5.64, 18.846], [5.845, 8.303, 15.285], [10.264, 8.764, 13.454], [1.998, 1.864, 17.272], [8.188, 0.664, 13.842], [3.348, 8.338, 16.99], [0.392, 3.68, 14.561]]}, "run_times": ["melt and quench of 2 cells with the learned potential PET-MAD, 64 runs (155 atoms): 1,879 to 5,284 s each on 4 vCPUs (AMD EPYC, Intel Xeon).", "r²SCAN relaxation, 128 runs (155 atoms): 81 to 1,087 s each on 16 vCPUs (AMD EPYC, Intel Xeon).", "HSE06 single point, 4 runs (155 atoms): 502 to 830 s each on 16 vCPUs (AMD EPYC, Intel Xeon)."]}